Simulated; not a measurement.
{"formula": "NaZnCo2F8", "space_group": "Cmmm", "property": "magnetic ordering temperature, exchange couplings and magnons", "method": {"name": "r²SCAN+U (U = 2.3 eV on Co) fit to collinear orders' energies, with a classical Monte Carlo", "program": "The DFT code and UppASD 6.0.2", "known_error": "On oxides and fluorides with a U it was mostly too low, and came within a quarter of the measured ordering temperature for 7 of 9 in our first test but only 1 of 11 in a second, where it gave 0.1 to 2 times the measured one, and it was far too high for a ferromagnetic iodide."}, "notes": ["These values belong to the calculated collinear order, which may well not be the real one, and another order would have others.", "The couplings are from the energies of collinear orders, with the relaxed crystal held. 19 runs were made, in cells of up to 24 atoms. The k-meshes have 72 to 144 points.", "The Curie–Weiss temperature is much rougher than an ordering temperature, and can have the wrong sign where couplings compete.", "A coupling's neighbours are the number of such pairs that an atom of its first site has, on average.", "With the same couplings, quantum spins S would have mean-field and Curie–Weiss temperatures (S + 1)/S times as large as these classical ones.", "With a U the couplings and magnons may still be too strong. Classical spins order too low, which can hide that in the temperature.", "The remaining notes are on the crystal's structure and ground state.", "In our tests on five chlorides and bromides, the gap in r²SCAN with a U was up to 1.5 eV too narrow. We have tested no fluoride, whose gap may be several eV too narrow.", "r²SCAN+U can choose the wrong magnetic order, or give one to a crystal that really has none."], "caution": "Some of these results are doubtful; see the notes after them.", "structure": {"cell": {"a": 6.595, "b": 6.8, "c": 6.331}, "sites": [["Na", "2a", 0, 0, 0], ["Zn", "2d", 0, 0, 0.5], ["Co", "4l", 0, 0.5, 0.2504], ["F", "4i", 0, 0.323, 0], ["F", "4j", 0, 0.3079, 0.5], ["F", "8o", 0.2101, 0, 0.2708]], "relaxed_in": "r²SCAN+U (U = 2.3 eV on Co)", "starting_structure": "a calculated one from the Alexandria database"}, "values": {"neel_temperature_K": 15, "mean_field_temperature_K": 167, "curie_weiss_temperature_K": 149, "model_keeps_the_order": null, "magnon_bandwidth_meV": null, "mean_spins_with_what_they_induce_μB": {"Co": 3.5}, "chief_couplings": [{"pair": "Co–Co", "distance_Å": 3.17, "neighbours": 1, "spins": "parallel", "J_meV": 39.8}, {"pair": "Co–Co", "distance_Å": 3.17, "neighbours": 1, "spins": "parallel", "J_meV": 1.8}, {"pair": "Co–Co", "distance_Å": 5.7, "neighbours": 4, "spins": "opposed", "J_meV": -0.31}, {"pair": "Co–Co", "distance_Å": 5.7, "neighbours": 4, "spins": "opposed", "J_meV": -0.27}, {"pair": "Co–Co", "distance_Å": 6.6, "neighbours": 2, "spins": "parallel", "J_meV": -0.3}, {"pair": "Co–Co", "distance_Å": 7.32, "neighbours": 2, "spins": "parallel", "J_meV": -0.29}, {"pair": "Co–Co", "distance_Å": 7.32, "neighbours": 2, "spins": "parallel", "J_meV": 0.2}]}, "ground_state": {"method": "r²SCAN+U", "program": "dft", "energy_above_hull_meV_per_atom": 29, "magnetic_order": "antiferromagnetic"}, "notes_on_the_results": {"notes": ["They are fitted to E = −Σ J e·e over pairs of unit vectors, so a positive J favours parallel spins. There are 9 couplings, out to 7.3 Å, which take in those of longer bonds. Of the couplings, 2 are too small to tell from none, and taken as none. The fit has no separate term for one bond within that reach, at 6.80 Å, so its coupling is either missing or taken in by others. The fit misses the energies by 0.31 meV per spin, where those energies span 44 meV per spin. With only 7 of the couplings it misses by 0.51, so the others may be standing in for something else, and the results are rough.", "All of one atom's couplings add up to: Co +43.2 meV. In such a sum each counts as positive where it favours this order. In the model, parallel spins lie 2.3 meV per spin above this order, with the structure held.", "Cooled in UppASD, the model ends in a spiral or canted state, 0.04 meV per spin below this order. That gain is 0.2% of the cooled state's energy. In that state the Co–Co pairs at 5.70 Å that are opposed in this order have a mean cosine of −0.75, and the Co–Co pairs at 7.32 Å that are parallel in this order have a mean cosine of +0.12. The gain is under twice what the fit misses its own energies by, so it doesn't show which state is really lower.", "In a classical Monte Carlo (UppASD) the cooled state orders at 15 K, against 167 K in mean field. That state isn't the collinear order that was calculated, but is nearly level with it and has no net moment either, so its temperatures are taken for the crystal's."]}, "run_times": {"this_property": ["r²SCAN+U single point, 17 runs (24 atoms, 72 k-points, spin-polarised): 10 to 55 s each on 16 vCPUs (Intel Xeon), summing to 5.2 min.", "r²SCAN+U single point, 2 runs (12 atoms, 144 k-points, spin-polarised): 25 to 47 s each on 4 vCPUs (Intel Xeon).", "UppASD, classical Heisenberg Monte Carlo temperature scan with the model's ground state (4 spins and 32 couplings per cell, supercells of some thousands of spins): 69 s on 16 vCPUs (AMD EPYC).", "Together these used 1.8 vCPU-hours."]}}